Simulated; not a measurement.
{"subject": "Segregation of Au in place of Si, at charge 0, to the Σ5 (310)[001] symmetric tilt boundary of Si (diamond)", "series": ["Guests in place of Si at the Σ5 (310)[001] symmetric tilt boundary of Si (diamond), in which the guest or its charge changes", "Au in place of Si, at charge 0, at the grain boundaries of Si (diamond), in which the boundary changes"], "method": "Plane-wave PAW r²SCAN, at a cutoff of 420 eV, with no spin–orbit coupling, zero-point energy or entropy. The periodic cell has 144 sites and one guest for every 0.94 nm² of the boundary, 10.2 Å from its images. Its size is fixed, and its second boundary is 15.6 Å away. The learned potential PET-MAD proposed forms at the boundary from 39 starts. r²SCAN relaxed 9 of those forms, mostly the likeliest to be lowest, and then 9 distortions of its lowest. The perfect crystal, in a cell of 216 sites, was searched likewise. Throughout, the perfect crystal included, the guest replaces one Si atom. It may prefer another sort of site, which isn't compared here. A guest beside a vacancy wasn't tried, and a large one may lie lower there. Relaxations ran to 0.015 eV/Å, looser than the program's default, on 6 k-points with a Gaussian smearing of 0.01 eV. Each energy is a single point, with a search for lower electronic states, extrapolated to no smearing. The other cells' meshes are about as dense. The other methods are such single points on r²SCAN's lowest structures, scaled to their own volume of Si: HSE06 (330 eV, lengths × 0.999), DD-PBE0 (330 eV, lengths × 1.0024) and PBEsol (330 eV, lengths × 0.9978). DD-PBE0 is the dielectric-dependent hybrid, with 8.5% of exact exchange, from r²SCAN's ε∞ of the crystal. The hybrids' search is the program's lighter one, without its test of stability. Levels are one-electron energies, averaged over the k-points and counted from the perfect crystal's valence edge in the same method. Up to four near the gap are listed, if they lie in it or have a fifth of their weight near the guest. Neighbours are an element's atoms up to 1.25 times as far as its nearest. A Bader charge is left out where the program warned that the basins are ill-defined. A segregation energy is a form's energy less that of the guest's lowest form in the perfect crystal, so a negative one means that the boundary binds it. Whether the guest would dissolve or precipitate isn't tested.", "known_errors": "In our tests on 11 cases in semiconductors, twice the area moved the lowest segregation energy by 0.02 eV on average (5% of the mean size, and at most 0.15 eV). Harder searches on other potentials found a form over 0.05 eV lower, in the bulk or at the boundary, in none of 20 random cases.", "lab_check": "Too few measurements could be compared to pass or fail our segregation energies in semiconductors. The mean error of r²SCAN was 0.62 eV for 3 enthalpies in polycrystalline Si (52% of their size, with all of ours too weakly bound). The median of three of our higher-energy boundaries stood for a polycrystal.", "clean_boundary": {"method": "r²SCAN", "crystal": "diamond", "sigma": 5, "disorientation_deg": 36.87, "energy_J_m2": 0.403, "excess_volume_A": 0.14, "work_of_separation_J_m2": 2.89, "roomiest_hole_radius_A": 2.53, "roomiest_hole_radius_in_the_bulk_A": 2.36, "repeat_in_coincidence_cells": 1, "found_by": "A search of 964 trials on interatomic potentials, ranked by the learned PET-MAD, varied the grains' slide, the boundary's number of atoms and its repeat, at the crystal's composition. r²SCAN relaxed the lowest candidates, and this is the lowest of those that ended soundly, or the simplest that ties with it."}, "gap_of_the_perfect_crystal_eV": {"r²SCAN": 0.77, "HSE06": 1.13, "DD-PBE0": 0.99, "PBEsol": 0.47}, "in_the_perfect_crystal": [{"form": "in place of Si", "r²SCAN": {"site_without_the_guest": {"neighbours": "4 Si at a mean 2.36 Å", "Voronoi_volume_A3": 20.2}, "guest_to_neighbours_A": {"Si": [2.42, 2.42, 2.42, 2.42]}, "guest_Voronoi_volume_A3": 21.4, "largest_move_of_the_host_A": 0.06, "guest_Bader_charge_e": -1.17, "guest_Hirshfeld_moment_muB": 0.55, "cell_moment_muB": 3.0, "levels": [{"eV": 0.14, "filling": 1.0, "share_on_the_guest": 0.12, "share_within_3.2_A": 0.34}, {"eV": 0.5, "filling": 0.0, "share_on_the_guest": 0.17, "share_within_3.2_A": 0.48}, {"eV": 0.56, "filling": 0.0, "share_on_the_guest": 0.16, "share_within_3.2_A": 0.47}, {"eV": 0.59, "filling": 0.0, "share_on_the_guest": 0.16, "share_within_3.2_A": 0.47}]}, "HSE06": {"guest_Hirshfeld_moment_muB": 0.59, "levels": [{"eV": 0.15, "filling": 1.0, "share_on_the_guest": 0.11, "share_within_3.2_A": 0.33}, {"eV": 0.8, "filling": 0.0, "share_on_the_guest": 0.17, "share_within_3.2_A": 0.49}, {"eV": 0.86, "filling": 0.0, "share_on_the_guest": 0.17, "share_within_3.2_A": 0.49}, {"eV": 0.89, "filling": 0.0, "share_on_the_guest": 0.17, "share_within_3.2_A": 0.49}]}, "DD-PBE0": {"guest_Hirshfeld_moment_muB": 0.56}, "PBEsol": {"guest_Hirshfeld_moment_muB": 0.49}}], "at_the_boundary": [{"form": "in place of Si, 1.9 Å from the plane", "such_places_per_nm2": 4.27, "r²SCAN": {"site_without_the_guest": {"neighbours": "4 Si at a mean 2.36 Å", "Voronoi_volume_A3": 20.6}, "guest_to_neighbours_A": {"Si": [2.4, 2.4, 2.44, 2.44]}, "guest_Voronoi_volume_A3": 22.0, "largest_move_of_the_host_A": 0.21, "guest_Bader_charge_e": -1.21, "guest_Hirshfeld_moment_muB": 0.17, "cell_moment_muB": 1.0, "levels": [{"eV": 0.14, "filling": 1.0, "share_on_the_guest": 0.15, "share_within_3.2_A": 0.48}, {"eV": 0.45, "filling": 0.0, "share_on_the_guest": 0.15, "share_within_3.2_A": 0.48}, {"eV": 0.7, "filling": 0.0, "share_on_the_guest": 0.17, "share_within_3.2_A": 0.46}, {"eV": 0.81, "filling": 0.0, "share_on_the_guest": 0.16, "share_within_3.2_A": 0.44}], "segregation_energy_eV": -0.65}, "HSE06": {"guest_Hirshfeld_moment_muB": 0.18, "levels": [{"eV": 0.21, "filling": 1.0, "share_on_the_guest": 0.15, "share_within_3.2_A": 0.49}, {"eV": 0.77, "filling": 0.0, "share_on_the_guest": 0.15, "share_within_3.2_A": 0.49}, {"eV": 1.05, "filling": 0.0, "share_on_the_guest": 0.17, "share_within_3.2_A": 0.46}, {"eV": 1.18, "filling": 0.0, "share_on_the_guest": 0.15, "share_within_3.2_A": 0.43}]}, "DD-PBE0": {"guest_Hirshfeld_moment_muB": 0.17}, "PBEsol": {"guest_Hirshfeld_moment_muB": 0.16}}, {"form": "in place of Si, 0.9 Å from the plane", "such_places_per_nm2": 4.27, "r²SCAN": {"site_without_the_guest": {"neighbours": "4 Si at a mean 2.38 Å", "Voronoi_volume_A3": 21.2}, "guest_to_neighbours_A": {"Si": [2.39, 2.43, 2.44, 2.53]}, "guest_Voronoi_volume_A3": 22.4, "largest_move_of_the_host_A": 0.24, "guest_Bader_charge_e": -1.1, "guest_Hirshfeld_moment_muB": 0.17, "cell_moment_muB": 1.0, "levels": [{"eV": -0.21, "filling": 1.0, "share_on_the_guest": 0.14, "share_within_3.2_A": 0.43}, {"eV": 0.14, "filling": 0.0, "share_on_the_guest": 0.16, "share_within_3.2_A": 0.51}, {"eV": 0.67, "filling": 0.0, "share_on_the_guest": 0.16, "share_within_3.2_A": 0.44}, {"eV": 0.76, "filling": 0.0, "share_on_the_guest": 0.15, "share_within_3.2_A": 0.42}], "segregation_energy_eV": -0.51}}, {"form": "in place of Si, 0.4 Å from the plane", "such_places_per_nm2": 4.27, "r²SCAN": {"site_without_the_guest": {"neighbours": "4 Si at a mean 2.39 Å", "Voronoi_volume_A3": 21.2}, "guest_to_neighbours_A": {"Si": [2.41, 2.41, 2.45, 2.52]}, "guest_Voronoi_volume_A3": 22.6, "largest_move_of_the_host_A": 0.2, "guest_Hirshfeld_moment_muB": 0.18, "cell_moment_muB": 1.0, "levels": [{"eV": -0.17, "filling": 1.0, "share_on_the_guest": 0.14, "share_within_3.2_A": 0.44}, {"eV": 0.15, "filling": 0.0, "share_on_the_guest": 0.16, "share_within_3.2_A": 0.49}, {"eV": 0.53, "filling": 0.0, "share_on_the_guest": 0.17, "share_within_3.2_A": 0.46}, {"eV": 0.66, "filling": 0.0, "share_on_the_guest": 0.16, "share_within_3.2_A": 0.44}], "segregation_energy_eV": -0.35}}, {"form": "in place of Si, 2.6 Å from the plane (the roomiest site)", "such_places_per_nm2": 4.27, "r²SCAN": {"site_without_the_guest": {"neighbours": "4 Si at a mean 2.38 Å", "Voronoi_volume_A3": 21.3}, "guest_to_neighbours_A": {"Si": [2.41, 2.42, 2.47, 2.47]}, "guest_Voronoi_volume_A3": 22.3, "largest_move_of_the_host_A": 0.22, "guest_Bader_charge_e": -1.08, "guest_Hirshfeld_moment_muB": 0.18, "cell_moment_muB": 1.0, "levels": [{"eV": -0.12, "filling": 1.0, "share_on_the_guest": 0.13, "share_within_3.2_A": 0.4}, {"eV": 0.21, "filling": 0.0, "share_on_the_guest": 0.16, "share_within_3.2_A": 0.47}, {"eV": 0.45, "filling": 0.0, "share_on_the_guest": 0.18, "share_within_3.2_A": 0.48}, {"eV": 0.59, "filling": 0.0, "share_on_the_guest": 0.17, "share_within_3.2_A": 0.47}], "segregation_energy_eV": -0.31}}, {"form": "in place of Si, 1.0 Å from the plane", "such_places_per_nm2": 4.27, "r²SCAN": {"site_without_the_guest": {"neighbours": "4 Si at a mean 2.35 Å", "Voronoi_volume_A3": 20.0}, "guest_to_neighbours_A": {"Si": [2.4, 2.42, 2.43, 2.45]}, "guest_Voronoi_volume_A3": 20.7, "largest_move_of_the_host_A": 0.25, "guest_Bader_charge_e": -1.15, "guest_Hirshfeld_moment_muB": 0.18, "cell_moment_muB": 1.0, "levels": [{"eV": 0.08, "filling": 1.0, "share_on_the_guest": 0.15, "share_within_3.2_A": 0.49}, {"eV": 0.42, "filling": 0.0, "share_on_the_guest": 0.16, "share_within_3.2_A": 0.48}, {"eV": 0.58, "filling": 0.0, "share_on_the_guest": 0.15, "share_within_3.2_A": 0.48}, {"eV": 0.68, "filling": 0.0, "share_on_the_guest": 0.14, "share_within_3.2_A": 0.47}], "segregation_energy_eV": -0.25}}, {"form": "in place of Si, 3.6 Å from the plane", "such_places_per_nm2": 4.27, "r²SCAN": {"site_without_the_guest": {"neighbours": "4 Si at a mean 2.36 Å", "Voronoi_volume_A3": 19.8}, "guest_to_neighbours_A": {"Si": [2.39, 2.4, 2.41, 2.5]}, "guest_Voronoi_volume_A3": 20.5, "largest_move_of_the_host_A": 0.24, "guest_Bader_charge_e": -1.17, "guest_Hirshfeld_moment_muB": 0.17, "cell_moment_muB": 1.0, "levels": [{"eV": 0.02, "filling": 1.0, "share_on_the_guest": 0.14, "share_within_3.2_A": 0.44}, {"eV": 0.42, "filling": 0.0, "share_on_the_guest": 0.15, "share_within_3.2_A": 0.48}, {"eV": 0.61, "filling": 0.0, "share_on_the_guest": 0.15, "share_within_3.2_A": 0.45}, {"eV": 0.65, "filling": 0.0, "share_on_the_guest": 0.15, "share_within_3.2_A": 0.45}], "segregation_energy_eV": -0.15}}, {"form": "in place of Si, 2.7 Å from the plane (the tightest site)", "such_places_per_nm2": 4.27, "r²SCAN": {"site_without_the_guest": {"neighbours": "4 Si at a mean 2.33 Å", "Voronoi_volume_A3": 19.4}, "guest_to_neighbours_A": {"Si": [2.39, 2.39, 2.39, 2.44]}, "guest_Voronoi_volume_A3": 20.2, "largest_move_of_the_host_A": 0.21, "guest_Bader_charge_e": -1.27, "guest_Hirshfeld_moment_muB": 0.18, "cell_moment_muB": 1.0, "levels": [{"eV": 0.13, "filling": 1.0, "share_on_the_guest": 0.16, "share_within_3.2_A": 0.47}, {"eV": 0.49, "filling": 0.0, "share_on_the_guest": 0.16, "share_within_3.2_A": 0.49}, {"eV": 0.62, "filling": 0.0, "share_on_the_guest": 0.15, "share_within_3.2_A": 0.45}, {"eV": 0.73, "filling": 0.0, "share_on_the_guest": 0.15, "share_within_3.2_A": 0.44}], "segregation_energy_eV": -0.09}}], "lowest_form": {"segregation_energy_eV": {"r²SCAN": -0.65, "HSE06": -0.78, "DD-PBE0": -0.72, "PBEsol": -0.63}, "agreement": "The methods agree on the sign. In r²SCAN, HSE06, DD-PBE0 and PBEsol the boundary binds the guest. They span 0.15 eV, or 19% of the largest."}, "structure": {"about": "The lowest form at the boundary, relaxed in r²SCAN, in Å, from the guest outwards. The boundary is normal to z.", "cell": [[5.444, 8.608, 0.0], [-5.444, 8.608, 0.0], [0.0, 0.0, 31.271]], "atoms": "Au 0.00 0.00 0.00; Si 1.43 -1.70 -0.89; Si -1.52 0.79 -1.68; Si -1.93 -0.31 1.46; Si 1.98 0.98 1.03; Si 0.69 1.78 2.82; Si -0.79 0.05 3.53; Si -0.02 1.61 -3.32; Si 2.68 -2.51 0.89; Si -0.03 -3.43 -1.61; Si 2.77 2.51 -0.66; Si -2.80 -2.44 0.87; Si -2.76 2.55 -0.69; Si 2.80 -0.87 -2.57; Si -2.83 -0.93 -2.56; Si -3.73 1.16 0.97; Si 3.75 -0.51 1.54; Si 1.34 3.31 -2.41; Si 1.34 -0.07 -4.24; Si -0.32 3.84 2.24; Si -1.38 -4.24 0.18; Si 1.47 -3.19 2.77; Si -1.41 -2.64 -3.34; Si -1.39 4.29 0.17; Si 4.13 0.90 -1.72; Si -4.20 -1.84 -0.88; Si 0.53 -1.74 4.41; Si -0.36 -4.71 2.27; Si -0.07 5.02 -1.64; Si -0.03 -1.80 -5.06; Si 2.02 2.51 4.60; Si -1.37 2.52 -5.06; Si -2.10 0.77 5.38; Si 1.34 -5.17 -2.45; Si 4.71 0.03 3.61; Si -4.13 -0.04 -4.28; Si -2.13 4.26 3.75; Si -2.16 -4.33 3.76; Si -3.42 2.52 4.61; Si 1.46 5.43 2.77; Si 3.34 0.77 5.39; Si -0.82 -3.40 5.44; Si 2.68 4.22 -4.18; Si 1.92 -0.93 6.18; Si 2.71 0.80 -5.94; Si -2.75 4.25 -4.21; Si -2.72 0.80 -5.95; Si -1.36 5.95 -3.38; Si -1.37 -0.94 -6.79; Si 1.33 -3.50 -5.95; Si 0.58 3.44 6.23; Si -3.50 -0.93 6.21; Si -0.76 1.69 7.09; Si 0.62 -6.76 2.89; Si -0.82 5.20 5.44; Si -0.02 3.40 -6.80; Si 0.03 -6.88 -3.42; Si -2.16 -2.61 7.17; Si 1.35 5.10 -5.94; Si 1.35 1.68 -7.65; Si 0.59 -0.04 7.95; Si 4.05 -0.94 -6.80; Si -1.38 -6.06 -5.10; Si 0.58 -5.16 6.24; Si 0.57 6.85 4.45; Si 3.26 -2.60 7.15; Si 0.01 -0.07 -8.48; Si -0.02 6.81 -5.10; Si -0.01 8.53 -0.04; Si 2.67 -2.64 -7.70; Si -2.75 -2.64 -7.69; Si -0.03 -5.21 -6.83; Si -4.09 1.68 -7.65; Si -0.79 -1.73 8.85; Si 1.93 4.26 7.98; Si 1.92 -4.34 7.98; Si -4.85 -0.04 7.95; Si -2.14 2.54 8.80; Si -1.40 4.25 -8.53; Si -1.40 -4.36 -8.56; Si 1.35 -1.74 -9.45; Si 3.31 2.53 8.80; Si 1.95 0.83 9.69; Si -0.76 -6.92 7.08; Si 2.70 2.50 -9.40; Si -2.74 2.50 -9.40; Si -1.34 0.74 -10.19; Si 0.56 -3.48 9.69; Si -3.49 0.83 9.69; Si -4.10 -1.74 -9.44; Si -0.06 -3.43 -10.26; Si -2.14 -0.88 10.58; Si 0.55 5.13 9.68; Si 4.10 0.74 -10.19; Si -0.79 3.39 10.53; Si 3.30 -0.88 10.57; Si -0.79 6.88 8.84; Si -0.06 5.17 -10.24; Si -2.71 -0.92 -11.20; Si 0.59 1.69 11.43; Si 2.74 -0.92 -11.21; Si 1.26 3.43 -11.02; Si -0.79 -5.22 10.53; Si 1.93 -2.61 11.39; Si -0.01 1.68 -11.87; Si 0.01 8.54 -8.47; Si -3.52 -2.61 11.39; Si 1.26 -5.18 -11.02; Si -0.76 -0.03 12.29; Si -1.40 -2.71 -12.07; Si 1.83 0.53 -12.86; Si -2.18 4.26 12.22; Si -2.18 -4.35 12.22; Si 4.68 -0.03 12.29; Si 0.57 -1.79 13.14; Si -3.62 0.53 -12.85; Si 0.59 -6.92 11.43; Si -1.39 5.90 -12.07; Si 1.93 2.58 13.19; Si -1.81 2.08 -13.38; Si 2.62 4.13 -12.78; Si -2.82 4.13 -12.78; Si -0.01 -6.93 -11.87; Si -3.52 2.58 13.19; Si 3.63 2.08 -13.38; Si -2.11 0.89 14.00; Si -0.36 -2.22 -14.15; Si -0.83 -3.55 13.93; Si 3.34 0.88 13.99; Si 0.65 -0.17 -14.75; Si 0.57 6.82 13.14; Si -0.83 5.05 13.94; Si 2.02 -0.86 14.76; Si -3.43 -0.86 14.76; Si 1.45 -3.77 -14.67; Si 0.53 3.40 14.95; Si -4.79 -0.17 -14.75; Si 1.45 4.84 -14.67; Si -0.36 6.39 -14.14; Si -0.77 1.61 -15.46; Si 0.53 -5.21 14.95; Si -2.16 -2.62 15.62; Si 3.29 -2.62 15.62; Si -0.77 -7.00 -15.46"}, "run_times": ["relaxations with the learned potential PET-MAD, which propose the guest's sites, 2 runs (144 to 216 atoms): 67 to 72 s each on 16 vCPUs (AMD EPYC).", "r²SCAN relaxation, 20 runs (144 to 216 atoms): 76 to 3,813 s each on 8 vCPUs (AMD EPYC).", "r²SCAN relaxation (216 atoms): 522 s on 16 vCPUs (AMD EPYC).", "r²SCAN relaxation, 2 runs (216 atoms): 97 to 120 s each on one H200.", "r²SCAN relaxation, 2 runs (144 to 216 atoms): 52 to 89 s each on one H100.", "r²SCAN single point, with a search for lower electronic states, in the DFT code, 2 runs (216 atoms): 161 to 621 s each on 16 vCPUs (AMD EPYC).", "r²SCAN band edges of the perfect crystal (2 atoms): 3 s on 16 vCPUs (AMD EPYC).", "HSE06 stresses of the perfect crystal, for its lattice, in the DFT code (2 atoms): 7 s on 16 vCPUs (AMD EPYC).", "HSE06 single point, with a search for lower electronic states, in the DFT code, 2 runs (144 to 216 atoms): 23 to 29 s each on one H100.", "HSE06 single point, with a search for lower electronic states, in the DFT code, 2 runs (144 to 216 atoms): 19 to 25 s each on one H200.", "HSE06 band edges of the perfect crystal (2 atoms): 6 s on 16 vCPUs (AMD EPYC).", "r²SCAN electronic permittivity of the perfect crystal (2 atoms): 3 s on 16 vCPUs (AMD EPYC).", "DD-PBE0 stresses of the perfect crystal, for its lattice, in the DFT code (2 atoms): 12 s on 16 vCPUs (AMD EPYC).", "DD-PBE0 single point, with a search for lower electronic states, in the DFT code, 3 runs (144 to 216 atoms): 19 to 27 s each on one H200.", "DD-PBE0 band edges of the perfect crystal (2 atoms): 7 s on 16 vCPUs (AMD EPYC).", "PBEsol stresses of the perfect crystal, for its lattice, in the DFT code (2 atoms): 3 s on 16 vCPUs (AMD EPYC).", "PBEsol single point, with a search for lower electronic states, in the DFT code, 4 runs (144 to 216 atoms): 277 to 965 s each on 8 vCPUs (AMD EPYC).", "PBEsol band edges of the perfect crystal (2 atoms): 5 s on 16 vCPUs (AMD EPYC).", "r²SCAN relaxation, in which at least one calculation stopped for want of memory: 2,156 s on 8 vCPUs (AMD EPYC).", "r²SCAN single point, with a search for lower electronic states, in the DFT code, 8 runs (144 atoms): 211 to 1,514 s each on 8 vCPUs (AMD EPYC).", "DD-PBE0 single point, with a search for lower electronic states, in the DFT code (144 atoms): 24 s on one H100."]}